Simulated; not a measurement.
{"step": "SiH3SiHSiH3* → SiH3SiH* + SiH3*", "face": "ZrSi₂(021)", "about": "Part of a network of reactions for the thermal atomic layer deposition of ZrSi2 on itself. The slab was cut from the crystal at rev-vdW-DF2's lattice (a = 3.698, b = 14.789, c = 3.674 Å), and is 8.9 Å thick, with its lowest 56% of atoms held and Si outermost. In rev-vdW-DF2 it had the lowest surface energy, by only 2.8%, of 36 endings of 9 low-index faces that aren't polar, each in its smallest cell, at chemical potentials midway between those of the film's equilibria with its two neighbouring solids. In rev-vdW-DF2's tests of this slab with Cl, CO and an adatom, a finer k-mesh than the energies' moved an energy of adsorption by up to 0.02 eV (1.3%), a wider cell (where the site was the same) by 0.03 eV (2.3%), and more held layers by 0.10 eV (7.1%), where the percentages are of those energies' mean size. By rev-vdW-DF2's static energies this ending would take up more Si even at the film's Si-poor limit, so a lone fragment here binds to a face that would probably be partly covered.", "method": "Plane-wave PAW DFT in our DFT code. rev-vdW-DF2 made the structures and vibrations, from starts that learned potentials proposed, and r²SCAN+rVV10, optB88-vdW and RPBE are single points on those structures. optB88-vdW is close kin to rev-vdW-DF2, so their agreement shows little, and RPBE has no dispersion, so it binds large fragments too weakly. A star marks what is adsorbed. Each fragment is alone in its cell on a clean face, where a film that grows is crowded and rough. Energies are electronic, with no zero-point energy unless they say so. The slab is Zr18Si36, with its lowest 30 atoms held, in a cell of 0.92 nm² by 27.5 Å, with a dipole correction. Its k-mesh is 2×2 shifted for structures and 3×3 for energies, which are extrapolated from a Gaussian smearing of 0.2 eV. Each energy had a search for lower electronic states. rev-vdW-DF2's also tested for a magnet, and the other methods have spin only where it found one. Wavenumbers are with the slab held still, so by the reduced mass the stretch of a bond to one of its atoms is too low, by up to about half where that atom is much the lighter. Reactants and products are each at their lowest found, and apart, from runs that aren't among those timed here. Atoms count as bonded within 1.22 times the sum of their covalent radii plus 0.1 Å, and hollows of different stacking aren't told apart.", "search": "The learned potential PET-MAD began 18 scans and 40 guesses with the bonds half made, and refined the lowest, which it also tried at 24 other places. Another learned potential climbed from 32 copies of the lowest tops. DFT tried 2 of the lowest paths, and a lower one may exist. Moves between sites and conformers are taken to be faster than the step. One calculator jumped between all these structures, which is the likely cause of any warning on its trajectory's energy.", "known_errors": ["Against 15 barriers of small molecules on Ru, Rh, Ir and NiAl, derived from measurements (three are those of functionals that match molecular beams, one of them RPBE), the mean absolute error was 0.41 eV (46% of the mean size) in rev-vdW-DF2, 0.50 (55%) in r²SCAN+rVV10, 0.35 (39%) in optB88-vdW and 0.16 (18%) in RPBE. On average rev-vdW-DF2 put the 7 from the gas 0.56 eV (77%) too low, the 5 splittings on the surface 0.29 eV (31%) too low and the 3 recombinations 0.28 eV (22%) too high. In rev-vdW-DF2, 29 differences between them of over 0.2 eV (0.87 on average) were 58% off, and 86% had the right sign. So rev-vdW-DF2 missed our pass mark (0.2 eV and 25%, with differences under 50% off and 85% right in sign). RPBE met it. Trends between faces are barely tested. No measured case had a halogen, a precursor or a large ligand, or was on Mo or a silicide.", "A random 162 steps were searched again on PET-MAD alone, about three times as hard and from another seed. In rev-vdW-DF2 its top was over 0.1 eV lower (about 14% of a typical barrier) in 24, and that much higher in 11. Only 10 of the lower ones were converged saddles that lead to the products, and those were at most 0.5 eV lower.", "As a test of the program alone, VASP made r²SCAN+rVV10 single points on the same structures for 1099 steps of smaller fragments without spin. Its barriers differed from our DFT code's by a mean 0.004 eV (0.6% of their mean size), and by at most 0.03."], "outcome": "The top is a saddle that was converged on DFT's forces, with a negative curvature along its mode. DFT relaxations from its two sides gave the structures before and after it. Those could stop at 0.05 eV/Å, so either may be a shelf and no true minimum.", "top_above_the_reactants_eV": {"r²SCAN+rVV10": 0.42, "optB88-vdW": 0.54, "RPBE": 0.5}, "reaction_energy_eV": {"rev-vdW-DF2": -0.92, "r²SCAN+rVV10": -1.02, "optB88-vdW": -0.8, "RPBE": -0.63, "range": "0.39 eV, 46% of their mean size (0.22 eV without RPBE)", "signs": "agree"}, "rates": {"about": "By transition-state theory, at kT/h over the highest in free energy of the top and the two sides, with no tunnelling, diffusion or count of equivalent paths. Where two fragments meet, a constant is per site, and is to be multiplied by both coverages. The adsorbate's atoms vibrate harmonically on a rigid slab, with imaginary modes and those under 50 cm⁻¹ raised to that, which understates the entropy of what is loosely bound.", "°C": [200, 300, 400], "forward": {"rev-vdW-DF2_zero_point_change_to_the_top_eV": -0.04, "rev-vdW-DF2_prefactor_over_the_top_at_300_°C_per_s": "3.9e+12", "log10_rate_constant_per_s": {"rev-vdW-DF2": [8.3, 9.1, 9.6], "r²SCAN+rVV10": [8.6, 9.3, 9.8], "optB88-vdW": [7.2, 8.2, 8.9], "RPBE": [7.7, 8.6, 9.2], "range": [1.4, 1.1, 0.9], "range_without_RPBE": [1.4, 1.1, 0.9]}}, "backward": {"rev-vdW-DF2_zero_point_change_to_the_top_eV": -0.03, "rev-vdW-DF2_prefactor_over_the_top_at_300_°C_per_s": "6.2e+13", "log10_rate_constant_per_s": {"rev-vdW-DF2": [-0.5, 2.1, 3.8], "r²SCAN+rVV10": [-1.3, 1.4, 3.3], "optB88-vdW": [-0.3, 2.2, 4.0], "RPBE": [2.0, 4.1, 5.6], "range": [3.3, 2.7, 2.3], "range_without_RPBE": [1.0, 0.8, 0.7]}}}, "in_rev-vdW-DF2": {"apart": {"SiH3SiHSiH3*": "Si to 1 Si and 1 Zr; H to 1 Zr (×2); Si to 1 Zr", "SiH3*": "Si to 1 Si and 1 Zr; H to 1 Zr", "SiH3SiH*": "Si to 2 Si and 2 Zr; H to 1 Zr (×2); Si to 1 Si and 1 Zr"}, "along_the_path": {"before": {"eV_against_the_top_on_the_structures_mesh": -0.14, "parting_Si1–Si5_Å": 2.79, "bonded": "Si to 1 Si and 1 Zr; H to 1 Zr (×2); Si to 2 Si and 1 Zr"}, "top": {"eV_against_the_top_on_the_structures_mesh": 0.0, "parting_Si1–Si5_Å": 3.15, "bonded": "Si to 1 Si and 1 Zr (×2); H to 1 Zr (×2)"}, "after": {"eV_against_the_top_on_the_structures_mesh": -1.18, "parting_Si1–Si5_Å": 4.49, "bonded": "Si to 1 Si and 1 Zr; H to 1 Zr (×2); Si to 2 Si and 2 Zr"}}, "at_the_top": {"bonds_to_the_slab_Å": {"Si1–Si(s)": [2.36], "Si1–Zr(s)": [2.95], "H4–Zr(s)": [2.11], "Si5–Si(s)": [2.3], "Si5–Zr(s)": [2.7], "H6–Zr(s)": [2.02]}, "own_bonds_Å": {"Si1–H2": 1.5, "Si1–H3": 1.49, "Si1–H4": 1.57, "Si5–H6": 1.65, "Si5–Si7": 2.35, "Si7–H8": 1.49, "Si7–H9": 1.49, "Si7–H10": 1.49}, "bader_charge_e": -0.48, "bader_charges_e": {"Si1": 1.7, "Si5": 0.12, "Si7": 2.11}, "work_function_eV": {"clean": 4.95, "with_it": 4.24}, "d_band_centre_of_the_bonded_atoms_when_clean_eV": 1.3, "largest_move_of_a_slab_atom_Å": 0.15, "wavenumbers_cm-1": "140i 51 60 76 86 146 171 236 275 298 418 464 482 492 518 570 773 827 866 900 912 1132 1143 1253 1666 2122 2144 2149 2163 2168", "structure_Å": "Si1 0.00 0.00 1.48; H2 -0.90 -0.91 2.26; H3 0.90 0.74 2.42; H4 -1.01 1.12 1.04; Si5 0.60 -3.06 1.07; H6 2.18 -3.07 0.64; Si7 0.82 -3.77 3.30; H8 0.05 -5.04 3.48; H9 0.26 -2.72 4.20; H10 2.27 -3.98 3.60; Zr(s) -1.16 0.95 -1.06; Si(s) 1.15 -0.62 -0.48; Zr(s) 1.80 -3.20 -1.34; Si(s) -1.00 -3.62 -0.48"}}, "doubts": ["Some of these results are doubtful; see the notes after them."], "notes_on_the_results": {"doubts": ["SiH3SiH* is 0.14 eV higher in rev-vdW-DF2 in the lowest pose found with no bond past the usual limit."]}, "run_times": ["a search for a fragment's poses with the learned potential PET-MAD (64 atoms): 430 s on 16 vCPUs (Intel Xeon).", "a search for a step's saddles with the learned potential PET-MAD (64 atoms): 967 s on 16 vCPUs (Intel Xeon).", "rev-vdW-DF2 search for a saddle and its ends in our DFT code, with the learned potential PET-MAD choosing the steps, 4 runs (64 atoms): 76 to 1,200 s each on 16 vCPUs (AMD EPYC, Intel Xeon).", "rev-vdW-DF2 relaxation of a slab in our DFT code (54 atoms): 18 s on 16 vCPUs (AMD EPYC).", "rev-vdW-DF2 single point on a slab in our DFT code, with a search for lower electronic states, 3 runs (54 to 64 atoms): 10 to 330 s each on 16 vCPUs (AMD EPYC, Intel Xeon).", "r²SCAN+rVV10 single point on a slab in our DFT code, with a search for lower electronic states, 2 runs (54 to 64 atoms): 147 to 227 s each on 16 vCPUs (Intel Xeon).", "optB88-vdW single point on a slab in our DFT code, with a search for lower electronic states, 2 runs (54 to 64 atoms): 75 to 82 s each on 16 vCPUs (Intel Xeon).", "RPBE single point on a slab in our DFT code, with a search for lower electronic states, 2 runs (54 to 64 atoms): 24 to 42 s each on 16 vCPUs (Intel Xeon).", "searches for saddles and their ends with a learned potential, and not DFT (64 atoms): 25 s on one shared H100.", "rev-vdW-DF2 force constants of an adsorbate by finite differences in our DFT code, 2 runs (64 atoms): 190 to 667 s each on 16 vCPUs (AMD EPYC, Intel Xeon)."]}